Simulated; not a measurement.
{"formula": "CaPd7", "space_group": "Fm-3m", "property": "Bader charges", "method": {"name": "r²SCAN, with Bader's analysis of the density", "program": "our DFT code", "known_error": "In our tests on over 100 crystals, our DFT code's and VASP's mean charges of an element differed by 0.01 e in the median, and by about 0.3 e at most, in perchlorates, where our DFT code's match a calculation with all the electrons."}, "notes": ["Sites are numbered by element in the order of the structure's list, and are given only where an element's atoms differ by 0.05 e or more.", "A Bader charge is not an oxidation state: in a salt it's usually smaller, and in an alloy it also counts how the atoms share the space.", "Our own script averages the atoms' charges, and gives any maximum of the density on a bond between two like atoms of a non-metal or metalloid to those atoms.", "Electrons between the atoms, as in an electride, count as an atom's unless the density has a maximum there."], "values": {"mean_charges_e": {"Ca": 1.31, "Pd": -0.19}, "charges_of_unlike_sites_e": {"Pd1": -0.05, "Pd2": -0.21}, "mean_basin_volumes_Å3": {"Ca": 10.7, "Pd": 16.5}}, "structure": {"cell": {"a": 7.964}, "sites": [["Ca", "4a", 0, 0, 0], ["Pd", "4b", 0.5, 0.5, 0.5], ["Pd", "24d", 0, 0.25, 0.25]], "relaxed_in": "r²SCAN", "starting_structure": "a calculated one from the Alexandria database"}, "ground_state": {"method": "r²SCAN", "program": "our DFT code", "energy_above_hull_meV_per_atom": 4, "magnetic_order": "none"}, "run_times": {"this_property": ["Our DFT code, r²SCAN single point with Bader charges (8 atoms, 9×9×9 k-mesh): 11 s on 4 vCPUs (AMD EPYC)."]}}